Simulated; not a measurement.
{"step": "SiFI* → SiF* + I*", "face": "ZrSi₂(021)", "about": "Part of a network of reactions for the thermal atomic layer deposition of ZrSi2 on itself. The slab was cut from the crystal at rev-vdW-DF2's lattice (a = 3.698, b = 14.789, c = 3.674 Å), and is 8.9 Å thick, with its lowest 56% of atoms held and Si outermost. In rev-vdW-DF2 it had the lowest surface energy, by only 2.8%, of 36 endings of 9 low-index faces that aren't polar, each in its smallest cell, at chemical potentials midway between those of the film's equilibria with its two neighbouring solids. In rev-vdW-DF2's tests of this slab with Cl, CO and an adatom, a finer k-mesh than the energies' moved an energy of adsorption by up to 0.02 eV (1.3%), a wider cell (where the site was the same) by 0.03 eV (2.3%), and more held layers by 0.10 eV (7.1%), where the percentages are of those energies' mean size. By rev-vdW-DF2's static energies this ending would take up more Si even at the film's Si-poor limit, so a lone fragment here binds to a face that would probably be partly covered.", "method": "Plane-wave PAW DFT in our DFT code. rev-vdW-DF2 made the structures and vibrations, from starts that learned potentials proposed, and r²SCAN+rVV10, optB88-vdW and RPBE are single points on those structures. optB88-vdW is close kin to rev-vdW-DF2, so their agreement shows little, and RPBE has no dispersion, so it binds large fragments too weakly. A star marks what is adsorbed. Each fragment is alone in its cell on a clean face, where a film that grows is crowded and rough. Energies are electronic, with no zero-point energy unless they say so. The slab is Zr18Si36, with its lowest 30 atoms held, in a cell of 0.92 nm² by 25 Å, with a dipole correction. Its k-mesh is 2×2 shifted for structures and 3×3 for energies, which are extrapolated from a Gaussian smearing of 0.2 eV. Each energy had a search for lower electronic states. rev-vdW-DF2's also tested for a magnet, and the other methods have spin only where it found one. Wavenumbers are with the slab held still, so by the reduced mass the stretch of a bond to one of its atoms is too low, by up to about half where that atom is much the lighter. Reactants and products are each at their lowest found, and apart, from runs that aren't among those timed here. Atoms count as bonded within 1.22 times the sum of their covalent radii plus 0.1 Å, and hollows of different stacking aren't told apart.", "search": "The learned potential PET-MAD began 18 scans and 40 guesses with the bonds half made, and refined the lowest, which it also tried at 24 other places. Another learned potential climbed from 32 copies of the lowest tops. DFT tried 4 of the lowest paths, and a lower one may exist. Moves between sites and conformers are taken to be faster than the step. One calculator jumped between all these structures, which is the likely cause of any warning on its trajectory's energy.", "known_errors": ["Against 15 barriers of small molecules on Ru, Rh, Ir and NiAl, derived from measurements (three are those of functionals that match molecular beams, one of them RPBE), the mean absolute error was 0.41 eV (46% of the mean size) in rev-vdW-DF2, 0.50 (55%) in r²SCAN+rVV10, 0.35 (39%) in optB88-vdW and 0.16 (18%) in RPBE. On average rev-vdW-DF2 put the 7 from the gas 0.56 eV (77%) too low, the 5 splittings on the surface 0.29 eV (31%) too low and the 3 recombinations 0.28 eV (22%) too high. In rev-vdW-DF2, 29 differences between them of over 0.2 eV (0.87 on average) were 58% off, and 86% had the right sign. So rev-vdW-DF2 missed our pass mark (0.2 eV and 25%, with differences under 50% off and 85% right in sign). RPBE met it. Trends between faces are barely tested. No measured case had a halogen, a precursor or a large ligand, or was on Mo or a silicide.", "A random 162 steps were searched again on PET-MAD alone, about three times as hard and from another seed. In rev-vdW-DF2 its top was over 0.1 eV lower (about 14% of a typical barrier) in 24, and that much higher in 11. Only 10 of the lower ones were converged saddles that lead to the products, and those were at most 0.5 eV lower.", "As a test of the program alone, VASP made r²SCAN+rVV10 single points on the same structures for 1099 steps of smaller fragments without spin. Its barriers differed from our DFT code's by a mean 0.004 eV (0.6% of their mean size), and by at most 0.03."], "outcome": "The top is a saddle that was converged on DFT's forces, with a negative curvature along its mode. DFT relaxations from its two sides gave the structures before and after it. Those could stop at 0.05 eV/Å, so either may be a shelf and no true minimum.", "top_above_the_reactants_eV": {"rev-vdW-DF2": 0.2, "r²SCAN+rVV10": 0.29, "optB88-vdW": 0.24, "RPBE": 0.38, "range": "0.18 eV, 65% of their mean size (0.09 eV without RPBE)"}, "reaction_energy_eV": {"rev-vdW-DF2": -0.96, "r²SCAN+rVV10": -1.0, "optB88-vdW": -0.86, "RPBE": -0.82, "range": "0.18 eV, 20% of their mean size (0.14 eV without RPBE)", "signs": "agree"}, "rates": {"about": "By transition-state theory, at kT/h over the highest in free energy of the top and the two sides, with no tunnelling, diffusion or count of equivalent paths. Where two fragments meet, a constant is per site, and is to be multiplied by both coverages. The adsorbate's atoms vibrate harmonically on a rigid slab, with imaginary modes and those under 50 cm⁻¹ raised to that, which understates the entropy of what is loosely bound.", "°C": [200, 300, 400], "forward": {"rev-vdW-DF2_zero_point_change_to_the_top_eV": -0.01, "rev-vdW-DF2_prefactor_over_the_top_at_300_°C_per_s": "2.7e+12", "log10_rate_constant_per_s": {"rev-vdW-DF2": [10.5, 10.8, 11.1], "r²SCAN+rVV10": [9.5, 10.0, 10.4], "optB88-vdW": [10.0, 10.5, 10.8], "RPBE": [8.6, 9.2, 9.7], "range": [1.9, 1.6, 1.4], "range_without_RPBE": [1.0, 0.8, 0.7]}}, "backward": {"rev-vdW-DF2_zero_point_change_to_the_top_eV": -0.01, "rev-vdW-DF2_prefactor_over_the_top_at_300_°C_per_s": "3.3e+12", "log10_rate_constant_per_s": {"rev-vdW-DF2": [0.3, 2.4, 4.0], "r²SCAN+rVV10": [-1.1, 1.3, 3.0], "optB88-vdW": [1.0, 3.0, 4.4], "RPBE": [-0.2, 2.1, 3.6], "range": [2.1, 1.7, 1.4], "range_without_RPBE": [2.1, 1.7, 1.4]}}}, "in_rev-vdW-DF2": {"apart": {"SiFI*": "Si to 2 Si and 1 Zr", "SiF*": "Si to 3 Si and 2 Zr", "I*": "I to 1 Si and 1 Zr"}, "along_the_path": {"before": {"eV_against_the_top_on_the_structures_mesh": -0.14, "parting_Si2–I3_Å": 2.6, "bonded": "Si to 2 Si and 1 Zr; I to 1 Zr"}, "top": {"eV_against_the_top_on_the_structures_mesh": 0.0, "parting_Si2–I3_Å": 3.06, "bonded": "Si to 2 Si and 2 Zr; I to 1 Si and 1 Zr"}, "after": {"eV_against_the_top_on_the_structures_mesh": -0.8, "parting_Si2–I3_Å": 4.6, "bonded": "Si to 2 Si and 2 Zr; I to 1 Si and 1 Zr"}}, "at_the_top": {"bonds_to_the_slab_Å": {"Si2–Si(s)": [2.31, 2.36], "Si2–Zr(s)": [2.74, 3.27], "I3–Si(s)": [2.82], "I3–Zr(s)": [3.18]}, "own_bonds_Å": {"F1–Si2": 1.61, "Si2–I3": 3.06}, "bader_charge_e": -0.56, "bader_charges_e": {"F1": -0.86, "Si2": 0.65, "I3": -0.35}, "work_function_eV": {"clean": 4.95, "with_it": 5.06}, "d_band_centre_of_the_bonded_atoms_when_clean_eV": 1.29, "largest_move_of_a_slab_atom_Å": 0.13, "wavenumbers_cm-1": "47i 45 76 101 116 139 198 304 824", "structure_Å": "F1 0.00 0.00 2.57; Si2 0.26 0.19 0.99; I3 1.36 2.94 1.75; Zr(s) -0.22 -1.19 -1.34; Zr(s) 1.89 1.97 -1.22; Si(s) -0.94 1.52 -0.47; Si(s) 2.30 -0.60 0.11; Si(s) 1.26 4.69 -0.45"}}, "run_times": ["a search for a fragment's poses with the learned potential PET-MAD (57 atoms): 293 s on 16 vCPUs (AMD EPYC).", "a search for a step's saddles with the learned potential PET-MAD (57 atoms): 291 s on 16 vCPUs (AMD EPYC).", "rev-vdW-DF2 search for a saddle and its ends in our DFT code, with the learned potential PET-MAD choosing the steps, 2 runs (57 atoms): 155 to 416 s each on 16 vCPUs (AMD EPYC).", "rev-vdW-DF2 relaxation of a slab in our DFT code (54 atoms): 18 s on 16 vCPUs (AMD EPYC).", "rev-vdW-DF2 single point on a slab in our DFT code, with a search for lower electronic states, 3 runs (54 to 57 atoms): 11 to 409 s each on 16 vCPUs (AMD EPYC, Intel Xeon).", "r²SCAN+rVV10 single point on a slab in our DFT code, with a search for lower electronic states, 2 runs (54 to 57 atoms): 105 to 110 s each on 16 vCPUs (AMD EPYC, Intel Xeon).", "optB88-vdW single point on a slab in our DFT code, with a search for lower electronic states, 2 runs (54 to 57 atoms): 36 to 50 s each on 16 vCPUs (Intel Xeon).", "RPBE single point on a slab in our DFT code, with a search for lower electronic states, 2 runs (54 to 57 atoms): 16 to 17 s each on 16 vCPUs (AMD EPYC).", "searches for saddles and their ends with a learned potential, and not DFT (57 atoms): 17 s on one shared H100.", "rev-vdW-DF2 force constants of an adsorbate by finite differences in our DFT code (57 atoms): 160 s on 16 vCPUs (AMD EPYC)."]}